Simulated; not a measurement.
{"fragment": "AlI4", "formula": "AlI4", "face": "Al₃Ta(110)", "about": "Part of a network of reactions for the thermal atomic layer deposition of Al3Ta on itself. The slab was cut from the crystal at rev-vdW-DF2's lattice (a = 3.846, c = 8.550 Å), and is 8.1 Å thick, with its lowest 57% of atoms held and Al outermost. In rev-vdW-DF2 it had the lowest surface energy of 23 endings of 9 low-index faces that aren't polar, each in its smallest cell, at chemical potentials midway between those of the film's equilibria with its two neighbouring solids. In rev-vdW-DF2's tests of this slab with Cl, CO and an adatom, a finer k-mesh than the energies' moved an energy of adsorption by up to 0.01 eV (0.7%), a wider cell (where the site was the same) by 0.01 eV (0.6%), and more held layers by 0.04 eV (2.3%), where the percentages are of those energies' mean size.", "method": "Plane-wave PAW DFT. rev-vdW-DF2 made the structures and vibrations, from starts that learned potentials proposed, and r²SCAN+rVV10, optB88-vdW and RPBE are single points on those structures. optB88-vdW is close kin to rev-vdW-DF2, so their agreement shows little, and RPBE has no dispersion, so it binds large fragments too weakly. A star marks what is adsorbed. Each fragment is alone in its cell on a clean face, where a film that grows is crowded and rough. Energies are electronic, with no zero-point energy unless they say so. The slab is Al66Ta18, with its lowest 48 atoms held, in a cell of 1.40 nm² by 27.5 Å, with a dipole correction. Its k-mesh is 2×2 shifted for structures and 3×3 for energies, which are extrapolated from a Gaussian smearing of 0.2 eV. Each energy had a search for lower electronic states. rev-vdW-DF2's also tested for a magnet, and the other methods have spin only where it found one. Free molecules and solids were relaxed in rev-vdW-DF2 too, in cells and meshes of their own, and each method has one cutoff for them and the slab. Atoms count as bonded within 1.22 times the sum of their covalent radii plus 0.1 Å, and hollows of different stacking aren't told apart. Wavenumbers are with the slab held still, so by the reduced mass the stretch of a bond to one of its atoms is too low, by up to about half where that atom is much the lighter.", "search": "The learned potential PET-MAD relaxed 112 starts, which were made by docking it at random sites. It then tried 96 changes to the lowest. Another learned potential relaxed 144 more starts. DFT relaxed 7 of the proposed structures. Its state came from none of those searches' starts, but from a second search or a saddle's descent.", "known_errors": ["Against 9 binding energies of H, O and small molecules on Ru, Rh and Ir, derived from measurements, the mean absolute error was 0.33 eV (29% of the mean size) in rev-vdW-DF2, 0.49 (43%) in r²SCAN+rVV10, 0.33 (29%) in optB88-vdW and 0.29 (25%) in RPBE. In rev-vdW-DF2, all of them were too strong. RPBE's error is mostly that of NH₃ and two alkanes, which it binds too weakly or not at all. In rev-vdW-DF2, 7 differences between them of over 0.2 eV (0.61 on average) were 25% off, and 100% had the right sign. So rev-vdW-DF2 missed our pass mark (0.2 eV and 25%, with differences under 50% off and 85% right in sign). Trends between faces are barely tested. No measured case had a halogen, a precursor or a large ligand, or was on Mo or a compound.", "In all 26 whole reactions that were checked against tabulated enthalpies (of metal halides, carbonyls and RuO₄), all four methods put the way from the gaseous precursor to the film too far uphill, by a mean 1.6 to 1.9 eV a molecule (47% to 57% of the mean size). Their spread doesn't show this error, and how it's shared among the steps is unknown.", "A random 75 early fragments were searched again, about three times as hard and from another seed. In rev-vdW-DF2 that found a state over 0.1 eV lower (3% of a mean formation energy) in 6 of them, by at most 0.8 eV. The larger ones among them had had about 50 to 65 starts on PET-MAD, where later ones have 112."], "first_starts_that_became_something_else_on_PET-MAD": {"AlI2* + 2 I*": 46, "AlI3* + I*": 37, "Al* + 4 I*": 1}, "formation_energy_eV": {"reaction": "Al(solid) + 4 HI(g) → AlI4* + 2 H2(g)", "rev-vdW-DF2": -6.45, "r²SCAN+rVV10": -6.58, "optB88-vdW": -6.68, "RPBE": -4.77, "range": "1.91 eV, 31% of their mean size (0.23 eV without RPBE)", "signs": "agree"}, "in_rev-vdW-DF2": {"bonded": "Al to 4 Al and 1 Ta; I to 2 Al (×2)", "bonds_to_the_slab_Å": {"Al1–Ta(s)": [2.72], "Al1–Al(s)": [3.0, 3.0, 3.01, 3.01], "I2–Al(s)": [2.86, 2.88], "I4–Al(s)": [2.87, 2.87]}, "own_bonds_Å": {"Al1–I3": 2.63, "Al1–I5": 2.63}, "bader_charge_e": -1.58, "bader_charges_e": {"Al1": 1.13, "I2": -0.68, "I3": -0.68, "I4": -0.68, "I5": -0.68}, "work_function_eV": {"clean": 4.01, "with_it": 4.79}, "d_band_centre_of_the_bonded_atoms_when_clean_eV": 0.47, "largest_move_of_a_slab_atom_Å": 0.13, "wavenumbers_cm-1": "19 23 27 44 48 61 62 67 76 92 95 98 161 287 292", "poses_and_their_eV_above_it_on_the_structures_mesh": [["Al to 4 Al and 1 Ta; I to 2 Al (×2)", 0.0], ["I to 1 Al (×3)", 0.48]], "structure_Å": "Al1 0.00 0.00 1.56; I2 0.01 3.22 2.39; I3 -2.21 0.03 2.99; I4 0.00 -3.18 2.40; I5 2.22 0.02 2.98; Ta(s) 0.00 0.01 -1.16; Al(s) -1.41 2.23 0.09; Al(s) 1.40 -2.21 0.09; Al(s) 1.40 2.23 0.09; Al(s) -1.41 -2.21 0.09"}, "doubts": ["Some of these results are doubtful; see the notes after them."], "notes_on_the_results": {"doubts": ["It is 0.48 eV higher in rev-vdW-DF2 in the lowest pose found with no bond past the usual limit.", "In DFT 1 of its 7 starts didn't stay whole, and the lowest of those became AlI3* + I*, so this minimum may be a high and short-lived one, whose energy is no guide to how strongly the face binds it."]}, "run_times": ["a search for a fragment's poses with the learned potential PET-MAD (89 atoms): 417 s on 16 vCPUs (AMD EPYC).", "relaxations with a learned potential, and not DFT (89 atoms): 11 s on one shared H100.", "rev-vdW-DF2 relaxation of a slab, 8 runs (84 to 89 atoms): 35 to 323 s each on 16 vCPUs (AMD EPYC, Intel Xeon).", "rev-vdW-DF2 single point on a slab, with a search for lower electronic states, 3 runs (84 to 89 atoms): 17 to 534 s each on 16 vCPUs (AMD EPYC, Intel Xeon).", "r²SCAN+rVV10 single point on a slab, with a search for lower electronic states, 2 runs (84 to 89 atoms): 101 to 157 s each on 16 vCPUs (AMD EPYC).", "optB88-vdW single point on a slab, with a search for lower electronic states, 2 runs (84 to 89 atoms): 38 to 115 s each on 16 vCPUs (AMD EPYC, Intel Xeon).", "RPBE single point on a slab, with a search for lower electronic states, 2 runs (84 to 89 atoms): 43 to 96 s each on 16 vCPUs (AMD EPYC, Intel Xeon).", "rev-vdW-DF2 force constants of an adsorbate by finite differences in the DFT code (89 atoms): 842 s on 16 vCPUs (Intel Xeon)."]}